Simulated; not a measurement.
{"series": "Knocking Al, kicked with one shared ligand, off bare Al(111), along the normal, after a modification (18 in the cell, or 21.8 per nm²)", "what_changes": "the modifier, and with it the site", "about": "These values are gathered from the members' own records, and the series may have further members that aren't given here. A pair of members is compared in the methods that have both. The methods disagree on it if two put it in opposite orders, each by more than any stated margin, and it's otherwise too close to tell if one is within that margin. Signs are counted likewise. A percentage is null where the mean size is within the margin. Agreement between methods doesn't show that they're right.", "quantities": [{"quantity": "the least kick that takes it off, in eV", "methods_and_checks": ["Molecular dynamics in r²SCAN in VASP, on few k-points, with each threshold found to within 3%. Where surfaces are compared, each has one site, chosen for its few bonds to the host, and beside a foreign atom if any is. It needn't be the easiest site. A group's atoms all get the same velocity, and the threshold for a recoil of just one of them could be quite different. A sample was searched again in other functionals. Three thresholds in r²SCAN were checked against electron-beam damage. A threshold's largest part is the energy to free an atom, which was checked by 24 elements' cohesive energies, without zero-point or spin–orbit terms. In r²SCAN those are a mean of 0.36 eV (6%) off, and the differences between elements 0.51 eV (25%), of which 94% have the right sign. The three thresholds meet the marks that were set beforehand, but those differences miss theirs, of 20%, so a comparison between elemental solids is rough."], "members": [{"member": "added F: AlF from atom 59, with 9 bonds to Al and F", "note": "AlF₃ leaves.", "r²SCAN": 12.6}, {"member": "added O: AlO from atom 37, with 9 bonds to Al and O", "r²SCAN": 14.6}]}, {"quantity": "the frozen removal energy, in eV", "methods_and_checks": ["In VASP, on few k-points. The energy to take the kicked atoms far away with every atom frozen, theirs and the slab's, as single points on the r²SCAN structure. The slab and the free atoms are each neutral, and each the lowest that a few starting spins led to. The other methods start from r²SCAN's electronic states, and only rVV10 has long-range dispersion. Nothing relaxes, so it's more than a desorption energy. It can't be measured."], "members": [{"member": "added F: AlF from atom 59, with 9 bonds to Al and F", "r²SCAN": 10.95, "r²SCAN+rVV10": 11.2, "PBEsol": 10.21, "RPBE": 8.59}, {"member": "added O: AlO from atom 37, with 9 bonds to Al and O", "r²SCAN": 13.48, "r²SCAN+rVV10": 13.74, "PBEsol": 12.68, "RPBE": 11.07}], "agreement": {"margin": 0.1, "all methods": {"on_each_member's_sign": {"agree": 2, "disagree": 0}, "on_each_pair's_order": {"agree": 1, "disagree": 0}}, "r²SCAN+rVV10 against r²SCAN": {"on_each_member's_sign": {"agree": 2, "disagree": 0}, "on_each_pair's_order": {"agree": 1, "disagree": 0}, "mean_difference": 0.255, "mean_absolute_difference_as_percent_of_the_mean_size": 2.1, "mean_absolute_difference_in_changes_between_members_as_percent_of_their_mean_size": 0.4}, "PBEsol against r²SCAN": {"on_each_member's_sign": {"agree": 2, "disagree": 0}, "on_each_pair's_order": {"agree": 1, "disagree": 0}, "mean_difference": -0.77, "mean_absolute_difference_as_percent_of_the_mean_size": 6.3, "mean_absolute_difference_in_changes_between_members_as_percent_of_their_mean_size": 2.4}, "RPBE against r²SCAN": {"on_each_member's_sign": {"agree": 2, "disagree": 0}, "on_each_pair's_order": {"agree": 1, "disagree": 0}, "mean_difference": -2.38, "mean_absolute_difference_as_percent_of_the_mean_size": 19.5, "mean_absolute_difference_in_changes_between_members_as_percent_of_their_mean_size": 2.0}}}]}